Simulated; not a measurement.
{"material": "amorphous Zn₈₀Sn₁₂Hf₈ oxide", "nominal_atomic_percent": {"Hf": 3.64, "O": 54.55, "Sn": 5.45, "Zn": 36.36}, "how_its_cells_were_made": "The learned potential PET-MAD-S 1.6 cooled 6 melts of about 99 atoms (starting temperature 2300 to 2900 K) at 51 to 63 K/ps, with its pressure corrected to DFT's, to 45% of their starting temperature, and then to 300 K in a few ps. VASP, in r²SCAN+rVV10 without spin, then relaxed each glass's atoms and volume at 0 K. Springs kept the hot anions from pairing. So fast a quench leaves more disorder than a real glass has, and the composition may really crystallise or unmix.", "cell": "Number 3 of 6. One cell's values scatter about the glass's.", "atoms_in_the_cell": {"Hf": 4, "O": 54, "Sn": 5, "Zn": 36}, "structure": {"method": "A learned potential's quench, last relaxed in r²SCAN+rVV10 by our DFT code.", "cubic_cell_side_angstrom": 10.682, "positions_angstrom": {"Hf": [[6.08, 2.83, 3.18], [0.44, 5.19, 1.67], [2.74, 1.2, 8.39], [10.23, 0.07, 7.91]], "O": [[4.79, 5.2, 5.31], [0.51, 8.45, 3.93], [10.06, 1.65, 0.99], [7.37, 1.9, 10.21], [7.06, 2.72, 6.9], [2.24, 3.04, 4.56], [2.83, 10.08, 4.62], [3.05, 4.84, 7.4], [9.95, 4.27, 0.07], [9.56, 6.34, 2.89], [8.05, 6.9, 9.13], [1.12, 0.12, 9.2], [8.5, 9.16, 4.07], [0.56, 9.49, 6.62], [5.53, 6.63, 0.5], [5.19, 9.25, 0.44], [6.73, 6.83, 3.11], [2.53, 0.15, 1.64], [7.29, 3.97, 1.72], [3.71, 7.5, 2.99], [4.77, 4.39, 2.62], [8.84, 9.14, 6.96], [2.42, 7.14, 6.06], [2.24, 5.75, 0.46], [4.32, 7.28, 8.63], [1.77, 3.44, 1.53], [4.18, 0.59, 9.77], [1.98, 2.75, 9.46], [9.82, 2.11, 8.41], [1.63, 5.49, 3.32], [1.43, 1.39, 6.82], [9.47, 0.94, 6.04], [10.61, 6.85, 0.55], [8.09, 8.82, 1.0], [3.43, 10.0, 7.66], [10.12, 3.74, 2.98], [4.77, 3.71, 10.25], [2.7, 8.43, 10.36], [5.67, 9.62, 2.95], [7.47, 4.0, 4.55], [5.0, 2.27, 4.7], [0.11, 9.62, 1.42], [9.1, 10.19, 9.42], [5.36, 1.65, 1.79], [10.66, 4.52, 6.23], [7.84, 1.57, 3.5], [5.85, 5.33, 7.74], [7.81, 6.87, 6.09], [6.32, 9.09, 8.49], [6.41, 10.51, 5.72], [0.16, 6.58, 8.39], [0.35, 0.64, 3.83], [5.17, 7.99, 5.81], [4.18, 2.3, 7.36]], "Sn": [[4.21, 6.44, 6.8], [4.37, 9.23, 9.26], [6.88, 8.78, 6.57], [10.1, 9.86, 5.01], [6.34, 8.16, 1.68]], "Zn": [[2.88, 4.0, 10.61], [9.34, 10.57, 0.58], [9.72, 1.84, 3.01], [5.49, 1.83, 10.52], [1.52, 9.82, 2.97], [7.1, 10.52, 3.86], [7.87, 8.79, 9.67], [2.4, 9.11, 6.34], [4.45, 10.67, 1.62], [0.15, 2.69, 9.96], [8.5, 2.98, 0.61], [8.18, 2.26, 5.4], [7.85, 2.21, 8.48], [2.97, 3.95, 2.99], [1.51, 9.86, 0.14], [1.37, 7.08, 9.85], [3.51, 7.15, 1.03], [9.83, 8.05, 1.95], [2.06, 1.16, 4.95], [5.72, 4.75, 0.89], [9.28, 7.24, 7.43], [1.3, 5.65, 7.11], [4.41, 9.03, 4.29], [8.33, 7.18, 4.23], [8.4, 4.82, 3.08], [4.99, 6.11, 3.64], [0.11, 2.77, 6.84], [6.12, 6.56, 9.23], [4.64, 3.91, 8.35], [3.72, 3.53, 5.75], [0.6, 4.21, 4.48], [5.59, 1.42, 6.36], [1.35, 1.62, 1.58], [9.49, 5.93, 9.88], [6.8, 4.86, 6.12], [1.99, 7.2, 4.11]]}}, "density": {"method": "The volume that VASP's r²SCAN+rVV10 gave after the learned potential's quench.", "known_error": "It was 4% from the measured density (root mean square) in 45 oxide glasses and dense films.", "g_per_cm3": 6.17}, "thermal_conductivity": {"method": "Calculated by the harmonic theory of Allen and Feldman, in r²SCAN+rVV10 without spin, by our plane-wave PAW DFT code. That relaxed the cell's atoms again at its volume, to 0.003 eV/Å, and found its force constants by perturbation theory, at 500 eV and Γ. They were interpolated to 4×4×4 wavevectors, with the long-ranged forces of the Born charges. A mode's diffusivity sums its couplings to the others by the heat flux, and we gave that sum's delta function a Gaussian's standard deviation of 0.95 meV, which is four spacings of the lower half of the modes. The modes have Bose–Einstein statistics, and the structure is frozen at every temperature. Anharmonicity, the long free paths of sound waves, any electrons' heat and a film's interfaces are left out.", "known_error": "It usually reads low, and it failed its check on films. For about 55 bulk oxide glasses at room temperature, it gave a median 0.8 of the measured value, and 0.65 to 1.1 for eight in ten. About a quarter of those were measured as diffusivities, which we multiplied by our own heat capacities. For 19 oxide and nitride films the median was 0.8 too, but that range was 0.5 to 1.6, and it predicted the changes between one laboratory's films no better than assuming none. In–Zn and In–Ga–Zn oxides read 0.45 to 0.75, and no oxide of Hf or Zr could be checked. Other temperatures are nearly unchecked, and the cold values can be much lower still, as Si₃N₄'s was at 100 K.", "at_300_k_w_per_m_k": 0.771, "along_x_y_and_z_at_300_k_w_per_m_k": [0.767, 0.761, 0.785], "by_temperature_w_per_m_k": {"100 K": 0.458, "150 K": 0.585, "200 K": 0.671, "250 K": 0.73, "300 K": 0.771, "400 K": 0.82, "500 K": 0.846, "600 K": 0.862}}, "dielectric_response": {"method": "Perturbation theory in r²SCAN+rVV10 by our DFT code, on a shifted 2×2×2 mesh, with the ions' part from the harmonic modes at Γ. One soft mode can dominate that part in a cell.", "known_error": "These weren't themselves checked against measurements. In 356 oxide cells both constants were a median 2% above those of a method in VASP, whose static constant erred by about 25% against measured oxides. That one was 1.6 to 1.8 times too high for five of nine films with much La or Zr, and only 0.4 to 0.6 of the four highest measured constants, those of Nb₂O₅, SrTa₂O₆, LaLuO₃ and a bismuth borate.", "electronic_dielectric_constant": 4.16, "static_dielectric_constant": 15.6, "mean_born_charges_e": {"Hf": 4.82, "O": -2.12, "Sn": 3.88, "Zn": 2.1}}, "run_times": ["r²SCAN+rVV10 relaxation, perturbation theory with a field and Allen–Feldman sums in our DFT code (99 atoms): 702 s on 16 vCPUs (AMD EPYC)."]}